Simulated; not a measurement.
{"formula": "FrCrMo2O8", "space_group": "P-3m1", "property": "magnetic ordering temperature, exchange couplings and magnons", "method": {"name": "r²SCAN+U (U = 1 eV on Cr and 2.7 eV on Mo) fit to collinear orders' energies, with a classical Monte Carlo", "program": "The DFT code and UppASD 6.0.2", "known_error": "On oxides and fluorides with a U it was mostly too low, and came within a quarter of the measured ordering temperature for 7 of 9 in our first test but only 1 of 11 in a second, where it gave 0.1 to 2 times the measured one, and it was far too high for a ferromagnetic iodide."}, "notes": ["These values belong to the calculated collinear order, which may well not be the real one, and another order would have others.", "The couplings are from the energies of collinear orders, with the relaxed crystal held. 6 runs were made, in cells of up to 24 atoms. The k-meshes have 24 to 36 points.", "The model leaves out anisotropy, which can hold a collinear order against a small gain.", "The Curie–Weiss temperature is much rougher than an ordering temperature, and can have the wrong sign where couplings compete.", "A coupling's neighbours are the number of such pairs that an atom of its first site has, on average.", "With the same couplings, quantum spins S would have mean-field and Curie–Weiss temperatures (S + 1)/S times as large as these classical ones.", "With a U the couplings and magnons may still be too strong. Classical spins order too low, which can hide that in the temperature.", "The values leave out spin–orbit coupling.", "The remaining notes are on the crystal's structure and ground state.", "Nearly all the compounds of Fr from which the hull is built are copies of like elements' compounds, so a missing competing phase is likelier than usual.", "In our tests on oxides, the gap in r²SCAN with a U missed measured ones by 0.5 eV on average, and was about as often too wide as too narrow.", "r²SCAN+U can choose the wrong magnetic order, or give one to a crystal that really has none."], "caution": "Some of these results are doubtful; see the notes after them.", "structure": {"cell": {"a": 5.686, "c": 8.285}, "sites": [["Fr", "1a", 0, 0, 0], ["Cr", "1b", 0, 0, 0.5], ["Mo", "2d", "1/3", "2/3", 0.2967], ["O", "2d", "1/3", "2/3", 0.0884], ["O", "6i", 0.1614, 0.8386, 0.3617]], "relaxed_in": "r²SCAN+U (U = 1 eV on Cr and 2.7 eV on Mo)", "starting_structure": "a guess, made by putting other elements into another crystal's structure, with its cell estimated from like compounds, by learned potentials and a fit to DFT's volumes"}, "values": {"neel_temperature_K": null, "mean_field_temperature_K": null, "curie_weiss_temperature_K": -13, "model_keeps_the_order": false, "magnon_bandwidth_meV": null, "mean_spins_with_what_they_induce_μB": {"Cr": 3.0}, "chief_couplings": [{"pair": "Cr–Cr", "distance_Å": 5.69, "neighbours": 6, "spins": "67% opposed", "J_meV": -0.55}, {"pair": "Cr–Cr", "distance_Å": 8.28, "neighbours": 2, "spins": "parallel", "J_meV": 0.0}]}, "ground_state": {"method": "r²SCAN+U", "program": "dft", "energy_above_hull_meV_per_atom": 0, "magnetic_order": "antiferromagnetic"}, "notes_on_the_results": {"notes": ["They are fitted to E = −Σ J e·e over pairs of unit vectors, so a positive J favours parallel spins. There are 2 couplings, out to 8.3 Å, which take in those of longer bonds. The fit misses the energies by 0.00 meV per spin, where those energies span 2.2 meV per spin.", "All of one atom's couplings add up to: Cr +1.10 meV. In such a sum each counts as positive where it favours this order. In the model, parallel spins lie 2.2 meV per spin above this order, with the structure held.", "Cooled in UppASD, the model ends in a spiral or canted state, 0.29 meV per spin below this order. That gain is 34.3% of the cooled state's energy. In that state the Cr–Cr pairs at 5.69 Å that are parallel in this order have a mean cosine of −0.50, and the Cr–Cr pairs at 5.69 Å that are opposed in this order have a mean cosine of −0.50.", "In a classical Monte Carlo (UppASD) the cooled state orders at 2.2 K, against 6.5 K in mean field. Since that state isn't the collinear order that was calculated, neither of its temperatures is given as a value. In one direction its order has next to no stiffness, since its layers or chains are hardly coupled or since couplings cancel, and a lone layer or chain of such spins never quite orders. So the Monte Carlo's figure is only an estimate: the temperature at which the order spreads across the finite sample that was simulated, or across one of its layers. Whether and where the real crystal orders would depend on its anisotropy and on quantum fluctuations, which are left out."]}, "run_times": {"this_property": ["r²SCAN+U single point, 4 runs (24 atoms, 24 k-points, spin-polarised): 23 to 44 s each on 16 vCPUs (Intel Xeon), summing to 2.0 min.", "r²SCAN+U single point, 2 runs (24 atoms, 36 k-points, spin-polarised): 36 to 49 s each on 4 vCPUs (Intel Xeon).", "UppASD, classical Heisenberg Monte Carlo temperature scan with the model's ground state (2 spins and 8 couplings per cell, supercells of some thousands of spins): 36 s on 16 vCPUs (Intel Xeon).", "Together these used 47 vCPU-minutes."]}}